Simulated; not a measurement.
{"material": "amorphous Ga₂Hf₂O₇ on InGaAs₂", "family": "amorphous insulators on silicon, germanium and other cubic channels", "design": {"channel": "InGaAs2", "host": "Ga", "guest": "Hf", "share": 0.5, "nitrogen": 0}, "what": "one periodic stack of amorphous Ga₂Hf₂O₇ and InGaAs₂(001), with two interfaces", "formula": "Ga52Hf28In24As40O110", "method": "A stack is periodic, with two abrupt interfaces on InGaAs₂(001), and has no native oxide, interlayer, hydrogen or fixed charge. Both of the channel's faces end in Ga and In. The insulator has just enough extra anions to take the electrons of the faces' cut bonds. The channel is an unstrained, ordered cell of eight atoms, and not a random alloy. The insulator was melted and quenched between the faces by the learned potential PET-MAD, with every mass set to 25 u, under restraints that keep the channel whole, its back bonds free of anions, the anions apart and the film unpolarised. Then r²SCAN relaxed it for up to about eight steps at one k-point, with the channel's inner planes held, and lined up the two sides by the potentials at their atoms. The insulator's edges are medians over 6 cells of the glass alone, which PET-MAD quenched and r²SCAN relaxed. They are from PBE0 with 1/ε∞ of exact exchange, in one snapshot of PET-MAD's zero-point and 300 K vibrations. The channel's edges are HSE06's at r²SCAN's lattice, with the valence edge raised as spin–orbit coupling raises r²SCAN's. The code is our DFT code, but for the channel's lattice and spin–orbit shift and the glass's ε∞, which are VASP's.", "check_against_measurements": {"summary": "This method failed its check, against internal photoemission from one group on 12 channels and photoemission from seven groups on silicon. Between channels, a change in the insulator's conduction edge over the channel's valence edge was 0.68 eV off (root mean square), where 0.5 was allowed and predicting no change gives 0.70. A change of insulator was 0.69 eV off for electrons, against 0.64, and 0.87 for holes, against 0.92. Without silica, both were about twice as far off as predicting no change. Against internal photoemission, the conduction edges of insulators other than silica lay 0.5 eV too low on silicon, on average, and 0.5 eV too high on germanium. Barriers for holes were 0.7 eV too high on average, and Al₂O₃'s and HfO₂'s on silicon 0.9 to 2.3 eV too high. Nine of the alloy channels weren't compared, SiGe among them. The channel's gap, which the barrier for electrons subtracts, is unchecked, as are the density, the permittivity and the bonds.", "properties": {}}, "caveats": ["The potential feels no long-range field, and it sets where the ions near the interface end up, and so the interface's dipole. Melting eight pairs again in r²SCAN moved their mean barriers by up to 0.7 eV, and the standard errors leave that out.", "A stack has a gap if r²SCAN gives it over 0.3 eV at its one k-point. The others are averaged in, and the mean is unsound if they are the majority.", "By our own rule, a cell is partly crystallised if its cations' strongest Bragg peak is over half a perfect crystal's. Glassy ones have 0.15 to 0.4 of it, and some lie between.", "The hybrid's gaps of these glasses can miss those of real films by about 2 eV either way. Silica's is 9.9 eV against a measured 8.9 (Afanas'ev and Stesmans, 2000)."], "against_photoemission": "This very pair wasn't compared. In the check's HfO₂ on InGaAs₂, the insulator's conduction edge over the channel's valence edge is within 0.1 eV of one group's measured value, and the barrier for holes is 0.55 eV above what follows from that group's gap of the insulator. This design may miss by another amount.", "this_stack": {"electron_barrier_ev": 2.095, "hole_barrier_ev": 2.982, "r2scan_gap_at_one_k_point_ev": 1.371}, "mean_of_all_stacks": {"electron_barrier_ev": 2.146, "hole_barrier_ev": 2.93, "percent_with_a_gap": 100.0}, "partly_crystallised": false, "strongest_bragg_peak_of_the_cations": 0.264, "mean_atom_of_the_channel_faces": {"bonds_to_insulator_anions": 2.188, "bonds_to_insulator_cations": 0.188, "bonds_along_the_face": 0.0, "share_with_under_four_bonds": 0.0}, "largest_force_left_ev_angstrom": 0.171, "quench_ps": 14.4, "structure_from_learned_potential": {"lattice_angstrom": [[11.782, 0.0, 0.0], [0.0, 11.782, 0.0], [0.0, 0.0, 32.279]], "sites_fractional": [["Ga", 0.0336, 0.0131, 0.456], ["In", 0.2658, 0.2517, 0.4545], ["Ga", 0.9849, 0.4643, 0.465], ["In", 0.287, 0.768, 0.4558], ["Ga", 0.4733, 0.981, 0.4595], ["In", 0.7557, 0.2869, 0.4684], ["Ga", 0.4809, 0.486, 0.4439], ["In", 0.7689, 0.7476, 0.4555], ["As", 0.1095, 0.3673, 0.4136], ["As", 0.3946, 0.1227, 0.4099], ["As", 0.12, 0.8683, 0.4107], ["As", 0.3831, 0.6304, 0.4048], ["As", 0.6235, 0.3713, 0.4099], ["As", 0.8814, 0.1328, 0.4204], ["As", 0.6138, 0.8706, 0.4146], ["As", 0.9007, 0.6183, 0.4116], ["Ga", 0.9947, 0.246, 0.3671], ["In", 0.2506, 0.0011, 0.366], ["Ga", 0.0025, 0.7511, 0.3647], ["In", 0.2404, 0.4961, 0.3656], ["Ga", 0.5035, 0.2478, 0.3645], ["In", 0.7501, 0.0039, 0.3691], ["Ga", 0.5068, 0.7539, 0.3633], ["In", 0.756, 0.5048, 0.3654], ["As", 0.1151, 0.125, 0.3194], ["As", 0.385, 0.375, 0.3194], ["As", 0.1151, 0.625, 0.3194], ["As", 0.385, 0.875, 0.3194], ["As", 0.6151, 0.125, 0.3194], ["As", 0.885, 0.375, 0.3194], ["As", 0.6151, 0.625, 0.3194], ["As", 0.885, 0.875, 0.3194], ["Ga", 0.0, 0.0, 0.2737], ["In", 0.25, 0.25, 0.2737], ["Ga", 0.0, 0.5, 0.2737], ["In", 0.25, 0.75, 0.2737], ["Ga", 0.5, 0.0, 0.2737], ["In", 0.75, 0.25, 0.2737], ["Ga", 0.5, 0.5, 0.2737], ["In", 0.75, 0.75, 0.2737], ["As", 0.1151, 0.375, 0.2281], ["As", 0.385, 0.125, 0.2281], ["As", 0.1151, 0.875, 0.2281], ["As", 0.385, 0.625, 0.2281], ["As", 0.6151, 0.375, 0.2281], ["As", 0.885, 0.125, 0.2281], ["As", 0.6151, 0.875, 0.2281], ["As", 0.885, 0.625, 0.2281], ["Ga", 0.0, 0.25, 0.1825], ["In", 0.25, 0.0, 0.1825], ["Ga", 0.0, 0.75, 0.1825], ["In", 0.25, 0.5, 0.1825], ["Ga", 0.5, 0.25, 0.1825], ["In", 0.75, 0.0, 0.1825], ["Ga", 0.5, 0.75, 0.1825], ["In", 0.75, 0.5, 0.1825], ["As", 0.1151, 0.125, 0.1369], ["As", 0.385, 0.375, 0.1369], ["As", 0.1151, 0.625, 0.1369], ["As", 0.385, 0.875, 0.1369], ["As", 0.6151, 0.125, 0.1369], ["As", 0.885, 0.375, 0.1369], ["As", 0.6151, 0.625, 0.1369], ["As", 0.885, 0.875, 0.1369], ["Ga", 0.9882, 0.0122, 0.0932], ["In", 0.2408, 0.2591, 0.0888], ["Ga", 0.9944, 0.5023, 0.0883], ["In", 0.248, 0.7541, 0.0886], ["Ga", 0.4993, 0.0025, 0.0935], ["In", 0.7512, 0.2452, 0.0879], ["Ga", 0.4993, 0.4993, 0.0893], ["In", 0.7497, 0.7502, 0.0922], ["As", 0.1148, 0.3852, 0.035], ["As", 0.3835, 0.1263, 0.049], ["As", 0.1052, 0.8909, 0.0494], ["As", 0.3883, 0.6298, 0.0407], ["As", 0.6118, 0.3754, 0.0409], ["As", 0.9008, 0.1379, 0.0426], ["As", 0.6233, 0.8883, 0.0474], ["As", 0.8774, 0.627, 0.0441], ["Ga", 0.0782, 0.2642, 0.9709], ["In", 0.2277, 0.0238, 0.0047], ["Ga", 0.9806, 0.7784, 0.0042], ["In", 0.2644, 0.5032, 0.99], ["Ga", 0.4663, 0.2686, 0.0005], ["In", 0.7878, 0.9857, 0.0023], ["Ga", 0.5373, 0.741, 0.0046], ["In", 0.7377, 0.5133, 0.9957], ["O", 0.6691, 0.9071, 0.6747], ["Ga", 0.7123, 0.6442, 0.713], ["Hf", 0.2748, 0.3534, 0.7445], ["O", 0.2385, 0.9268, 0.8352], ["O", 0.0705, 0.4071, 0.8434], ["O", 0.1888, 0.4874, 0.7662], ["Ga", 0.9289, 0.6938, 0.6063], ["O", 0.7759, 0.4737, 0.6517], ["O", 0.1887, 0.7581, 0.5104], ["O", 0.8185, 0.2623, 0.7172], ["O", 0.2477, 0.7751, 0.8938], ["O", 0.8819, 0.8217, 0.6367], ["O", 0.8536, 0.0712, 0.6717], ["Ga", 0.9714, 0.0313, 0.5593], ["Ga", 0.5489, 0.978, 0.8439], ["Hf", 0.8419, 0.1115, 0.7488], ["Ga", 0.1026, 0.6912, 0.6735], ["Hf", 0.4408, 0.3957, 0.6637], ["O", 0.144, 0.1175, 0.4706], ["Hf", 0.3824, 0.6948, 0.6206], ["Ga", 0.1496, 0.1168, 0.736], ["O", 0.5199, 0.852, 0.812], ["O", 0.5325, 0.8276, 0.9544], ["Hf", 0.355, 0.9081, 0.7878], ["O", 0.6746, 0.9427, 0.5981], ["O", 0.8369, 0.4486, 0.4885], ["Ga", 0.1779, 0.1214, 0.5258], ["Hf", 0.8161, 0.5273, 0.7967], ["O", 0.5194, 0.6572, 0.5816], ["Hf", 0.4828, 0.1289, 0.7442], ["O", 0.9061, 0.7082, 0.5041], ["O", 0.0528, 0.7236, 0.5722], ["O", 0.3409, 0.3236, 0.6193], ["O", 0.6288, 0.644, 0.9714], ["Ga", 0.0894, 0.6728, 0.9263], ["O", 0.0064, 0.1521, 0.76], ["O", 0.6594, 0.0884, 0.8548], ["O", 0.8701, 0.3307, 0.5833], ["O", 0.3463, 0.3127, 0.8664], ["O", 0.777, 0.6705, 0.8941], ["O", 0.839, 0.1951, 0.8047], ["O", 0.0981, 0.0282, 0.6942], ["O", 0.5802, 0.3893, 0.6245], ["Hf", 0.9776, 0.9298, 0.6759], ["O", 0.4615, 0.9724, 0.8919], ["Ga", 0.7308, 0.0016, 0.8975], ["O", 0.6371, 0.5928, 0.8001], ["Ga", 0.3818, 0.2332, 0.5731], ["O", 0.2804, 0.4234, 0.6856], ["O", 0.3731, 0.3881, 0.4666], ["O", 0.3697, 0.3642, 0.97], ["O", 0.0249, 0.7581, 0.8846], ["Hf", 0.8644, 0.7928, 0.8598], ["Hf", 0.2711, 0.6403, 0.7573], ["O", 0.0144, 0.7845, 0.7093], ["Ga", 0.6334, 0.7529, 0.7939], ["Hf", 0.5593, 0.4537, 0.7688], ["Hf", 0.3117, 0.252, 0.9236], ["O", 0.999, 0.5997, 0.6474], ["Ga", 0.8471, 0.5194, 0.9004], ["O", 0.5498, 0.1002, 0.6802], ["O", 0.9928, 0.3342, 0.6561], ["O", 0.2319, 0.5637, 0.928], ["O", 0.7066, 0.2265, 0.5259], ["Hf", 0.5012, 0.0011, 0.9498], ["O", 0.0268, 0.9886, 0.61], ["O", 0.3326, 0.9362, 0.4796], ["O", 0.6536, 0.1243, 0.7623], ["O", 0.3315, 0.8373, 0.5904], ["Ga", 0.3222, 0.6375, 0.8858], ["O", 0.5618, 0.363, 0.7104], ["Ga", 0.7153, 0.3691, 0.6922], ["O", 0.2805, 0.0712, 0.7644], ["Ga", 0.405, 0.4271, 0.5219], ["O", 0.4479, 0.0695, 0.8108], ["Hf", 0.0077, 0.2716, 0.8092], ["Hf", 0.6904, 0.3106, 0.5824], ["O", 0.2879, 0.5132, 0.5401], ["O", 0.4087, 0.2735, 0.7762], ["O", 0.1015, 0.679, 0.782], ["O", 0.4736, 0.56, 0.6508], ["O", 0.9678, 0.1805, 0.9455], ["Ga", 0.0091, 0.33, 0.5556], ["O", 0.001, 0.8589, 0.8174], ["O", 0.8278, 0.0302, 0.5438], ["O", 0.1541, 0.8399, 0.6519], ["O", 0.1844, 0.2636, 0.7927], ["O", 0.0408, 0.1669, 0.8545], ["Ga", 0.7261, 0.8132, 0.6282], ["O", 0.6719, 0.861, 0.8809], ["O", 0.7082, 0.4917, 0.7349], ["O", 0.1207, 0.9703, 0.9204], ["Ga", 0.8875, 0.2264, 0.6655], ["O", 0.6728, 0.6836, 0.6602], ["O", 0.0141, 0.9439, 0.5102], ["O", 0.8368, 0.6607, 0.7444], ["O", 0.8795, 0.8608, 0.9739], ["O", 0.3126, 0.9956, 0.6674], ["Hf", 0.6821, 0.0661, 0.6454], ["Ga", 0.036, 0.7892, 0.5206], ["Hf", 0.6312, 0.5581, 0.6178], ["O", 0.4244, 0.7927, 0.6713], ["O", 0.7746, 0.8194, 0.8047], ["O", 0.5121, 0.5281, 0.4988], ["O", 0.7823, 0.4461, 0.9421], ["O", 0.6015, 0.7406, 0.7373], ["O", 0.888, 0.945, 0.737], ["Hf", 0.9337, 0.788, 0.7657], ["O", 0.3376, 0.9558, 0.9593], ["Hf", 0.2036, 0.9945, 0.6165], ["O", 0.3148, 0.7363, 0.8076], ["Ga", 0.0743, 0.5252, 0.8041], ["Ga", 0.404, 0.1169, 0.6559], ["O", 0.9097, 0.6533, 0.8199], ["O", 0.2048, 0.1668, 0.9679], ["Hf", 0.3144, 0.1915, 0.8254], ["O", 0.2135, 0.9912, 0.5532], ["Hf", 0.6689, 0.0558, 0.5457], ["O", 0.003, 0.541, 0.9137], ["Ga", 0.5442, 0.8541, 0.7027], ["O", 0.0993, 0.7073, 0.979], ["O", 0.1775, 0.1623, 0.6257], ["O", 0.8176, 0.4557, 0.8504], ["Hf", 0.1491, 0.5556, 0.5669], ["Hf", 0.2737, 0.9468, 0.8998], ["O", 0.2682, 0.8315, 0.7432], ["O", 0.4916, 0.3228, 0.5501], ["Ga", 0.9206, 0.4547, 0.6264], ["O", 0.681, 0.6806, 0.5067], ["O", 0.2847, 0.2325, 0.5262], ["O", 0.4175, 0.7602, 0.5079], ["O", 0.6177, 0.1509, 0.594], ["O", 0.6255, 0.3413, 0.8058], ["O", 0.7665, 0.6843, 0.5891], ["O", 0.2373, 0.6158, 0.6138], ["Ga", 0.1279, 0.4635, 0.8919], ["O", 0.69, 0.4804, 0.5635], ["O", 0.8763, 0.9686, 0.8847], ["Hf", 0.6117, 0.7174, 0.9143], ["O", 0.1591, 0.3406, 0.9259], ["O", 0.0382, 0.1755, 0.5466], ["O", 0.9308, 0.543, 0.5765], ["O", 0.5688, 0.0137, 0.5012], ["O", 0.1106, 0.402, 0.5946], ["O", 0.6774, 0.033, 0.9489], ["O", 0.3854, 0.097, 0.6001], ["O", 0.3896, 0.2249, 0.698], ["O", 0.4757, 0.649, 0.8894], ["O", 0.4608, 0.1715, 0.9516], ["Ga", 0.2813, 0.8538, 0.6886], ["Ga", 0.3088, 0.8614, 0.5343], ["Hf", 0.1764, 0.314, 0.6483], ["O", 0.1649, 0.2578, 0.71], ["Hf", 0.1461, 0.7729, 0.8367], ["Hf", 0.8053, 0.5802, 0.5339], ["O", 0.2817, 0.1152, 0.8825], ["O", 0.0571, 0.4394, 0.516], ["O", 0.238, 0.6613, 0.6971], ["O", 0.4692, 0.9563, 0.7375], ["Ga", 0.53, 0.6681, 0.5234], ["O", 0.953, 0.4335, 0.7793], ["Ga", 0.6841, 0.2018, 0.8138], ["O", 0.4025, 0.514, 0.7555], ["O", 0.1903, 0.5903, 0.8526], ["O", 0.7415, 0.2466, 0.644], ["Hf", 0.0044, 0.0741, 0.902]]}, "structure_after_r2scan": {"lattice_angstrom": [[11.782, 0.0, 0.0], [0.0, 11.782, 0.0], [0.0, 0.0, 32.279]], "sites_fractional": [["Ga", 0.038, 0.0024, 0.4534], ["In", 0.2616, 0.2466, 0.4557], ["Ga", 0.9853, 0.468, 0.4624], ["In", 0.278, 0.751, 0.4644], ["Ga", 0.4645, 0.9778, 0.46], ["In", 0.7632, 0.28, 0.4665], ["Ga", 0.4793, 0.4798, 0.4432], ["In", 0.7628, 0.7481, 0.4575], ["As", 0.1093, 0.3633, 0.4131], ["As", 0.3931, 0.1208, 0.4106], ["As", 0.1271, 0.8575, 0.4111], ["As", 0.3806, 0.6293, 0.4073], ["As", 0.6241, 0.3663, 0.4099], ["As", 0.8859, 0.1275, 0.4195], ["As", 0.6095, 0.8697, 0.4159], ["As", 0.8966, 0.621, 0.412], ["Ga", 0.9945, 0.2442, 0.3662], ["In", 0.2501, 0.9987, 0.3663], ["Ga", 0.0022, 0.7492, 0.3646], ["In", 0.2406, 0.4956, 0.3662], ["Ga", 0.5029, 0.246, 0.3645], ["In", 0.7482, 0.0017, 0.3693], ["Ga", 0.5034, 0.7513, 0.3642], ["In", 0.7542, 0.5029, 0.3656], ["As", 0.1151, 0.125, 0.3194], ["As", 0.385, 0.375, 0.3194], ["As", 0.1151, 0.625, 0.3194], ["As", 0.385, 0.875, 0.3194], ["As", 0.6151, 0.125, 0.3194], ["As", 0.885, 0.375, 0.3194], ["As", 0.6151, 0.625, 0.3194], ["As", 0.885, 0.875, 0.3194], ["Ga", 0.0, 0.0, 0.2737], ["In", 0.25, 0.25, 0.2737], ["Ga", 0.0, 0.5, 0.2737], ["In", 0.25, 0.75, 0.2737], ["Ga", 0.5, 0.0, 0.2737], ["In", 0.75, 0.25, 0.2737], ["Ga", 0.5, 0.5, 0.2737], ["In", 0.75, 0.75, 0.2737], ["As", 0.1151, 0.375, 0.2281], ["As", 0.385, 0.125, 0.2281], ["As", 0.1151, 0.875, 0.2281], ["As", 0.385, 0.625, 0.2281], ["As", 0.6151, 0.375, 0.2281], ["As", 0.885, 0.125, 0.2281], ["As", 0.6151, 0.875, 0.2281], ["As", 0.885, 0.625, 0.2281], ["Ga", 0.0, 0.25, 0.1825], ["In", 0.25, 0.0, 0.1825], ["Ga", 0.0, 0.75, 0.1825], ["In", 0.25, 0.5, 0.1825], ["Ga", 0.5, 0.25, 0.1825], ["In", 0.75, 0.0, 0.1825], ["Ga", 0.5, 0.75, 0.1825], ["In", 0.75, 0.5, 0.1825], ["As", 0.1151, 0.125, 0.1369], ["As", 0.385, 0.375, 0.1369], ["As", 0.1151, 0.625, 0.1369], ["As", 0.385, 0.875, 0.1369], ["As", 0.6151, 0.125, 0.1369], ["As", 0.885, 0.375, 0.1369], ["As", 0.6151, 0.625, 0.1369], ["As", 0.885, 0.875, 0.1369], ["Ga", 0.9885, 0.0136, 0.0918], ["In", 0.2414, 0.2577, 0.0883], ["Ga", 0.9958, 0.5017, 0.0884], ["In", 0.2468, 0.7554, 0.0884], ["Ga", 0.4981, 0.0037, 0.0931], ["In", 0.751, 0.245, 0.0879], ["Ga", 0.4985, 0.5004, 0.0897], ["In", 0.7484, 0.7518, 0.0928], ["As", 0.1151, 0.3817, 0.0335], ["As", 0.3823, 0.1249, 0.0474], ["As", 0.1068, 0.8929, 0.0476], ["As", 0.3913, 0.6327, 0.0418], ["As", 0.6072, 0.3724, 0.0421], ["As", 0.9013, 0.1425, 0.0414], ["As", 0.625, 0.8929, 0.0478], ["As", 0.8767, 0.6265, 0.0464], ["Ga", 0.0872, 0.2708, 0.9659], ["In", 0.2284, 0.0254, 0.0004], ["Ga", 0.9747, 0.7777, 0.006], ["In", 0.2701, 0.5019, 0.9928], ["Ga", 0.4652, 0.2666, 0.9989], ["In", 0.7869, 0.9899, 0.0011], ["Ga", 0.5405, 0.7446, 0.0061], ["In", 0.7379, 0.5092, 0.9997], ["O", 0.6659, 0.8987, 0.6714], ["Ga", 0.6999, 0.6393, 0.7135], ["Hf", 0.2604, 0.36, 0.7418], ["O", 0.235, 0.9217, 0.8323], ["O", 0.064, 0.4096, 0.8365], ["O", 0.1606, 0.4885, 0.7575], ["Ga", 0.9243, 0.6849, 0.6059], ["O", 0.7842, 0.4598, 0.6471], ["O", 0.1553, 0.683, 0.5067], ["O", 0.8101, 0.2596, 0.7148], ["O", 0.2639, 0.7788, 0.8911], ["O", 0.8784, 0.8079, 0.6409], ["O", 0.8507, 0.0624, 0.6781], ["Ga", 0.9578, 0.0226, 0.5501], ["Ga", 0.5408, 0.9881, 0.8377], ["Hf", 0.8363, 0.1013, 0.746], ["Ga", 0.129, 0.665, 0.6524], ["Hf", 0.441, 0.3663, 0.66], ["O", 0.1491, 0.1035, 0.4694], ["Hf", 0.3879, 0.674, 0.6222], ["Ga", 0.1439, 0.1083, 0.7286], ["O", 0.5159, 0.8547, 0.8098], ["O", 0.538, 0.8288, 0.9552], ["Hf", 0.3452, 0.9096, 0.7825], ["O", 0.6955, 0.9358, 0.5949], ["O", 0.8395, 0.4428, 0.4873], ["Ga", 0.1814, 0.0982, 0.5249], ["Hf", 0.7914, 0.5049, 0.8012], ["O", 0.5218, 0.6389, 0.5824], ["Hf", 0.4896, 0.1396, 0.7365], ["O", 0.8939, 0.7048, 0.5049], ["O", 0.0479, 0.7296, 0.5746], ["O", 0.3426, 0.3134, 0.6138], ["O", 0.6345, 0.6444, 0.9757], ["Ga", 0.0855, 0.6529, 0.9305], ["O", 0.0029, 0.1463, 0.7543], ["O", 0.6613, 0.0832, 0.851], ["O", 0.8775, 0.3256, 0.5771], ["O", 0.3568, 0.3121, 0.862], ["O", 0.7848, 0.6565, 0.8976], ["O", 0.8423, 0.1849, 0.8029], ["O", 0.0862, 0.0207, 0.6858], ["O", 0.5961, 0.3669, 0.6298], ["Hf", 0.9634, 0.9031, 0.6837], ["O", 0.4675, 0.9741, 0.8884], ["Ga", 0.731, 0.9964, 0.8947], ["O", 0.6218, 0.5791, 0.7964], ["Ga", 0.3899, 0.2185, 0.5691], ["O", 0.284, 0.4136, 0.6814], ["O", 0.3754, 0.379, 0.4671], ["O", 0.3728, 0.3653, 0.9684], ["O", 0.0313, 0.7415, 0.8874], ["Hf", 0.8666, 0.7843, 0.8639], ["Hf", 0.256, 0.6409, 0.7535], ["O", 0.01, 0.7724, 0.716], ["Ga", 0.6245, 0.7435, 0.7947], ["Hf", 0.5398, 0.436, 0.7636], ["Hf", 0.3207, 0.2541, 0.9198], ["O", 0.9962, 0.5877, 0.646], ["Ga", 0.8496, 0.5061, 0.904], ["O", 0.5553, 0.0927, 0.6749], ["O", 0.9974, 0.3234, 0.6532], ["O", 0.2353, 0.5743, 0.9345], ["O", 0.7124, 0.2146, 0.5233], ["Hf", 0.5051, 0.0001, 0.9465], ["O", 0.9974, 0.9913, 0.6034], ["O", 0.3271, 0.9295, 0.485], ["O", 0.6555, 0.12, 0.7607], ["O", 0.3573, 0.814, 0.5907], ["Ga", 0.3288, 0.6356, 0.8925], ["O", 0.5559, 0.3154, 0.7123], ["Ga", 0.7054, 0.3563, 0.6856], ["O", 0.2645, 0.0649, 0.762], ["Ga", 0.4147, 0.417, 0.5217], ["O", 0.4434, 0.0768, 0.8054], ["Hf", 0.0058, 0.2647, 0.8044], ["Hf", 0.7017, 0.2987, 0.5797], ["O", 0.2991, 0.5018, 0.542], ["O", 0.4078, 0.2812, 0.7706], ["O", 0.0983, 0.6728, 0.7841], ["O", 0.475, 0.5352, 0.6493], ["O", 0.9761, 0.1839, 0.9425], ["Ga", 0.0177, 0.3191, 0.5511], ["O", 0.9943, 0.8385, 0.821], ["O", 0.8234, 0.0068, 0.5251], ["O", 0.1383, 0.8268, 0.6502], ["O", 0.1828, 0.2664, 0.7896], ["O", 0.0418, 0.1665, 0.8513], ["Ga", 0.7242, 0.8021, 0.6272], ["O", 0.6886, 0.8473, 0.8852], ["O", 0.6612, 0.4874, 0.7212], ["O", 0.1248, 0.9736, 0.9172], ["Ga", 0.8944, 0.218, 0.6674], ["O", 0.6682, 0.6742, 0.6595], ["O", 0.0294, 0.929, 0.5077], ["O", 0.8216, 0.6386, 0.7473], ["O", 0.8732, 0.8576, 0.9752], ["O", 0.3003, 0.9805, 0.6611], ["Hf", 0.6917, 0.0573, 0.6424], ["Ga", 0.0288, 0.7737, 0.5204], ["Hf", 0.6363, 0.5433, 0.6189], ["O", 0.4287, 0.7822, 0.6704], ["O", 0.7701, 0.7923, 0.8098], ["O", 0.5158, 0.5209, 0.4978], ["O", 0.7888, 0.4369, 0.9476], ["O", 0.6007, 0.7458, 0.7376], ["O", 0.877, 0.9304, 0.7415], ["Hf", 0.9255, 0.7646, 0.7692], ["O", 0.3406, 0.9584, 0.9558], ["Hf", 0.1623, 0.9919, 0.6194], ["O", 0.3097, 0.7335, 0.8022], ["Ga", 0.0393, 0.5218, 0.7964], ["Ga", 0.4063, 0.0882, 0.6495], ["O", 0.9121, 0.6221, 0.8189], ["O", 0.2123, 0.1717, 0.9641], ["Hf", 0.3135, 0.1941, 0.8215], ["O", 0.2181, 0.9767, 0.5585], ["Hf", 0.6707, 0.0432, 0.542], ["O", 0.0075, 0.5216, 0.9134], ["Ga", 0.5417, 0.8545, 0.7018], ["O", 0.0854, 0.6932, 0.9827], ["O", 0.1774, 0.1577, 0.6213], ["O", 0.8053, 0.4422, 0.8554], ["Hf", 0.1509, 0.5545, 0.5551], ["Hf", 0.2776, 0.9488, 0.8959], ["O", 0.2625, 0.8281, 0.7384], ["O", 0.5011, 0.3136, 0.5498], ["Ga", 0.9297, 0.4437, 0.6212], ["O", 0.6759, 0.677, 0.508], ["O", 0.2864, 0.2132, 0.5249], ["O", 0.4102, 0.7496, 0.5116], ["O", 0.6314, 0.1398, 0.5908], ["O", 0.645, 0.3467, 0.8], ["O", 0.7648, 0.6744, 0.5897], ["O", 0.2281, 0.6116, 0.6101], ["Ga", 0.1313, 0.461, 0.884], ["O", 0.6893, 0.4696, 0.5635], ["O", 0.8796, 0.9652, 0.8844], ["Hf", 0.6202, 0.7113, 0.9178], ["O", 0.1692, 0.3434, 0.9196], ["O", 0.0387, 0.1635, 0.5414], ["O", 0.9322, 0.5414, 0.5721], ["O", 0.5449, 0.999, 0.5073], ["O", 0.1081, 0.3985, 0.5911], ["O", 0.6796, 0.0341, 0.9462], ["O", 0.4106, 0.0838, 0.594], ["O", 0.3828, 0.2035, 0.6887], ["O", 0.4826, 0.6437, 0.8945], ["O", 0.4639, 0.171, 0.9498], ["Ga", 0.2777, 0.8375, 0.683], ["Ga", 0.3464, 0.8804, 0.5408], ["Hf", 0.1776, 0.3096, 0.6435], ["O", 0.1633, 0.2525, 0.7059], ["Hf", 0.1513, 0.7618, 0.8385], ["Hf", 0.8013, 0.5702, 0.5323], ["O", 0.285, 0.1177, 0.8781], ["O", 0.0638, 0.434, 0.5125], ["O", 0.2465, 0.6607, 0.6901], ["O", 0.4653, 0.963, 0.7333], ["Ga", 0.5271, 0.6579, 0.5248], ["O", 0.9243, 0.4139, 0.7774], ["Ga", 0.6898, 0.2015, 0.811], ["O", 0.3832, 0.5078, 0.7537], ["O", 0.2092, 0.5835, 0.8565], ["O", 0.7607, 0.2278, 0.6379], ["Hf", 0.0061, 0.0749, 0.8993]]}, "definitions": "The barrier for holes is the channel's valence edge less the insulator's, and that for electrons is the insulator's conduction edge less the channel's. By our own rule, the glass's valence edge passes over one filled level for every 20 anions, which in oxides usually puts it 0.2 to 0.7 eV under the highest, and with nitrogen can put it further. Its conduction edge passes over up to as many empty levels that are spread over fewer than ten atoms.", "run_times": ["r²SCAN and HSE06 on the channel's crystal in our DFT code (8 atoms): 279 s on 16 vCPUs (AMD EPYC).", "melt, quench and vibrations of the glass with PET-MAD, 6 runs (110 atoms): 1,076 to 1,685 s each on 4 vCPUs (Intel Xeon).", "r²SCAN relaxation of the glass in our DFT code, 6 runs (110 atoms): 216 to 539 s each on 16 vCPUs (AMD EPYC).", "levels of the glass in our DFT code, once with HSE06 and twice with dielectric-dependent PBE0, 6 runs (110 atoms): 463 to 854 s each on 16 vCPUs (AMD EPYC, Intel Xeon).", "melt and quench of the insulator on the channel with PET-MAD, 10 runs (254 atoms): 666 to 1,337 s each on 16 vCPUs (AMD EPYC, Intel Xeon).", "r²SCAN relaxation of the stack in our DFT code, 10 runs (254 atoms): 360 to 1,750 s each on 16 vCPUs (AMD EPYC, Intel Xeon)."]}